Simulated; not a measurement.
{"formula": "Y5RhZn4", "space_group": "P4/mmm", "property": "plasma frequency and Fermi velocity", "method": {"name": "r²SCAN", "program": "The DFT code and BoltzTraP2 26.3.1", "known_error": "In our tests on 28 metals, its plasma frequencies missed the measured ones by 13% in the median and were mostly too high, most of all in the magnets Fe and FeSn, at 1.7 and 2.6 times the measured."}, "notes": ["BoltzTraP2 interpolated the bands from 630 irreducible k-points. The sums over the Fermi surface are at 300 K, without spin–orbit coupling. The plasma frequency is Drude's, unscreened. All electrons are taken to have one mean free path λ, which isn't calculated. Correlations that make electrons heavier are left out."], "structure": {"cell": {"a": 3.533, "c": 17.681}, "sites": [["Y", "1a", 0, 0, 0], ["Y", "2g", 0, 0, 0.2032], ["Y", "2g", 0, 0, 0.4073], ["Rh", "1d", 0.5, 0.5, 0.5], ["Zn", "2h", 0.5, 0.5, 0.1019], ["Zn", "2h", 0.5, 0.5, 0.3031]], "relaxed_in": "r²SCAN", "starting_structure": "a calculated one from the Alexandria database"}, "values": {"plasma_frequency_eV": 4.02, "rms_fermi_velocity_1e5_m_per_s": 4.27, "resistivity_times_mean_free_path_1e-16_ohm_m2": 13.9, "lowest_plasma_frequency_eV": 3.16, "highest_plasma_frequency_eV": 4.39, "resistivity_times_mean_free_path_along_best_axis_1e-16_ohm_m2": 12.1, "resistivity_times_mean_free_path_along_worst_axis_1e-16_ohm_m2": 19.7}, "ground_state": {"method": "r²SCAN", "program": "dft", "energy_above_hull_meV_per_atom": 11, "magnetic_order": "none"}, "notes_on_the_results": {"notes": ["The plasma frequency is 4.39 eV in the ab plane and 3.16 along c, with a root mean square of 4.02. On their own k-mesh, these sums have 0.75 states per eV and atom at the Fermi level.", "The resistivity times λ is 12.1 × 10⁻¹⁶ Ω m² in the ab plane and 19.7 along c, with a harmonic mean of 13.9."]}, "run_times": {"this_property": ["r²SCAN single point with band energies (10 atoms, 256 k-points, bands at 56 k-points): 21 s on 4 vCPUs (AMD EPYC).", "r²SCAN single point with band energies, 6 runs (10 atoms, 256 k-points): from 11 s (bands at 112 k-points) to 21 s (bands at 630 k-points) on 16 vCPUs (AMD EPYC), summing to 96 s.", "BoltzTraP2, band interpolation and Boltzmann transport, 4 runs (10 atoms): from 5 s (8 bands, 56 irreducible k-points) to 10 s (10 bands, 630 irreducible k-points) on 4 vCPUs (AMD EPYC), summing to 30 s.", "Together these used 29 vCPU-minutes."]}}